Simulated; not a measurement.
{"formula": "Y4TlIn3", "space_group": "P4/mmm", "property": "plasma frequency and Fermi velocity", "method": {"name": "r²SCAN", "program": "The DFT code and BoltzTraP2 26.3.1", "known_error": "In our tests on 28 metals, its plasma frequencies missed the measured ones by 13% in the median and were mostly too high, most of all in the magnets Fe and FeSn, at 1.7 and 2.6 times the measured."}, "notes": ["BoltzTraP2 interpolated the bands from 255 irreducible k-points. The sums over the Fermi surface are at 300 K, without spin–orbit coupling. The plasma frequency is Drude's, unscreened. All electrons are taken to have one mean free path λ, which isn't calculated. Correlations that make electrons heavier are left out."], "structure": {"cell": {"a": 3.736, "c": 15.271}, "sites": [["Y", "2g", 0, 0, 0.1265], ["Y", "2g", 0, 0, 0.3759], ["Tl", "1c", 0.5, 0.5, 0], ["In", "1d", 0.5, 0.5, 0.5], ["In", "2h", 0.5, 0.5, 0.251]], "relaxed_in": "r²SCAN", "starting_structure": "a calculated one from the Alexandria database"}, "values": {"plasma_frequency_eV": 3.64, "rms_fermi_velocity_1e5_m_per_s": 5.14, "resistivity_times_mean_free_path_1e-16_ohm_m2": 23.0, "lowest_plasma_frequency_eV": 3.26, "highest_plasma_frequency_eV": 3.81, "resistivity_times_mean_free_path_along_best_axis_1e-16_ohm_m2": 21.5, "resistivity_times_mean_free_path_along_worst_axis_1e-16_ohm_m2": 26.6}, "ground_state": {"method": "r²SCAN", "program": "dft", "energy_above_hull_meV_per_atom": 25, "magnetic_order": "none"}, "notes_on_the_results": {"notes": ["The plasma frequency is 3.81 eV in the ab plane and 3.26 along c, with a root mean square of 3.64. On their own k-mesh, these sums have 0.51 states per eV and atom at the Fermi level.", "The resistivity times λ is 21.5 × 10⁻¹⁶ Ω m² in the ab plane and 26.6 along c, with a harmonic mean of 23.0."]}, "run_times": {"this_property": ["r²SCAN single point with band energies (8 atoms, 256 k-points, bands at 45 k-points): 17 s on 4 vCPUs (Intel Xeon).", "r²SCAN single point with band energies, 4 runs (8 atoms, 256 k-points): from 10 s (bands at 110 k-points) to 15 s (bands at 320 k-points) on 16 vCPUs (Intel Xeon), summing to 53 s.", "BoltzTraP2, band interpolation and Boltzmann transport, 3 runs (8 atoms, 9 bands): from 9 s (45 irreducible k-points) to 14 s (255 irreducible k-points) on 4 vCPUs (AMD EPYC), summing to 32 s.", "Together these used 17 vCPU-minutes."]}}